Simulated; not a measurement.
{"formula": "CoMnFeS4", "space_group": "P4_122", "property": "orbital make-up of the electronic states", "method": {"name": "r²SCAN, with Löwdin's projections of the states", "program": "our DFT code", "known_error": "In our tests on 61 crystals, our DFT code and VASP agreed within 0.05 eV on a centre and 1 point on a share nine times in ten, but another choice of orbitals often changes a share by 10 to 60% of itself, and typically moves a centre by 0.1 eV, or by 0.3 for an early metal's d and 0.7 for a metal's p."}, "notes": ["Our DFT code projects the states on free atoms' orbitals, made orthogonal by Löwdin's method, and our own script averages over energy, so counts and shares are approximate.", "A shell's centre is the mean energy of the middle 80% of its filled states, over all its element's atoms, and its marks are the means around their 10% and 90% points. Its count includes its share of the bonds, so a formally empty shell has one too.", "Energies are from the Fermi level, and states are counted down to −12 eV, or −17 for S 3p. A shell may have gaps between its marks, so its centre is a mean and needn't be a level. Weight in a distant band can pull a mark far out, and the centre too.", "Densities of states are of both spins, and are converged to about 5%, except beside narrow peaks and in dips. Those at the Fermi level are averaged over about 0.1 eV, so beside a steep edge they take in its tail.", "The rest of the states lies in shells that aren't named, such as most elements' outer s, or in no orbital, as between the atoms. Most metals' empty p shells aren't projected on, so their neighbours' counts and shares take in part of that weight.", "The remaining notes are on the crystal's structure and ground state.", "Without a U, r²SCAN can turn an insulating sulfide or selenide with moments into a metal, as r²SCAN did GaV₄S₈ in our tests, though most such metals had no gap in HSE06 either.", "r²SCAN can give a metal moments that are too large, or that the real one lacks, and can choose the wrong order."], "structure": {"cell": {"a": 6.972, "c": 9.841}, "sites": [["Co", "4c", 0.2477, 0.2477, 0.375], ["Mn", "4a", 0, 0.2536, 0], ["Fe", "4b", 0.5, 0.2539, 0], ["S", "8d", 0.0121, 0.25, 0.7537], ["S", "8d", 0.2503, 0.4948, 0.9962]], "relaxed_in": "r²SCAN", "starting_structure": "a calculated one from the Open Quantum Materials Database"}, "values": {"filled_shells": {"Co 3d": {"electrons_per_atom": 7.5, "centre_eV": -2.75, "lower_mark_eV": -5.1, "upper_mark_eV": -0.8}, "Mn 3d": {"electrons_per_atom": 5.3, "centre_eV": -3.5, "lower_mark_eV": -5.2, "upper_mark_eV": -1.5}, "Fe 3d": {"electrons_per_atom": 6.2, "centre_eV": -4.19, "lower_mark_eV": -5.8, "upper_mark_eV": -1.2}, "S 3p": {"electrons_per_atom": 4.8, "centre_eV": -3.87, "lower_mark_eV": -6.0, "upper_mark_eV": -1.4}}, "states_at_the_fermi_level_per_eV_per_atom": 0.55, "mean_states_per_eV_per_atom_in_ranges_from_the_fermi_level": {"−1.5 to 0 eV": 0.49, "−0.3 to 0 eV": 0.47, "0 to 0.3 eV": 0.66, "0 to 1.5 eV": 0.65}, "shares_at_the_fermi_level_percent": {"Fe 3d": 49, "S 3p": 24, "Co 3d": 13, "Mn 3d": 10, "the rest": 5}, "states_at_the_fermi_level_per_eV_per_atom_of_its_element": {"Co 3d": 0.48, "Mn 3d": 0.39, "Fe 3d": 1.88, "S 3p": 0.23}}, "ground_state": {"method": "r²SCAN", "program": "our DFT code", "energy_above_hull_meV_per_atom": 60, "magnetic_order": "ferrimagnetic"}, "notes_on_the_results": {"notes": ["Within 1.5 eV of the Fermi level the density of states, per eV and atom and averaged over about 0.1 eV, is highest (1.03) at the upper end of that range. Within 1.5 eV of the Fermi level it is lowest (0.35) at −0.40 eV."]}, "run_times": {"this_property": ["Our DFT code, r²SCAN single point with density of states (28 atoms, 100 k-points, 700-point k-mesh for the density of states, spin-polarised): 4.8 min on 16 vCPUs (AMD EPYC)."]}}